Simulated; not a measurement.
{"formula": "C11H19ClNNbOSi", "space_group": "P-1", "property": "Bader charges", "method": {"name": "r²SCAN+rVV10, with Bader's analysis of the density", "program": "our DFT code", "known_error": "In our tests on over 100 crystals, our DFT code's and VASP's mean charges of an element differed by 0.01 e in the median, and by about 0.3 e at most, in perchlorates, where our DFT code's match a calculation with all the electrons."}, "notes": ["Sites are numbered by element in the order of the structure's list, and are given only where an element's atoms differ by 0.05 e or more.", "A Bader charge is not an oxidation state: in a salt it's usually smaller, and in an alloy it also counts how the atoms share the space.", "Our own script averages the atoms' charges, and gives any maximum of the density on a bond between two like atoms of a non-metal or metalloid to those atoms.", "The remaining notes are on the crystal's structure and ground state.", "In a crystal of molecules, the gap in r²SCAN+rVV10 was typically 35 to 45% narrower than by G₀W₀ in our tests."], "structure": {"cell": {"a": 7.224, "b": 8.712, "c": 11.519, "alpha": 77.77, "beta": 80.74, "gamma": 82.35}, "sites": [["N", "2i", 0.1602, 0.2509, 0.2121], ["H", "2i", 0.0263, 0.9804, 0.6029], ["H", "2i", 0.06, 0.1349, 0.039], ["H", "2i", 0.0719, -0.0157, 0.168], ["H", "2i", 0.1039, 0.6091, 0.0248], ["H", "2i", 0.189, 0.2741, 0.8326], ["H", "2i", 0.2282, 0.9778, 0.6702], ["H", "2i", 0.2415, 0.9765, 0.0397], ["H", "2i", 0.2508, 0.9834, 0.5147], ["H", "2i", 0.285, 0.5982, 0.3682], ["H", "2i", 0.3133, 0.3401, 0.9878], ["H", "2i", 0.3221, 0.9611, 0.2959], ["H", "2i", 0.3711, 0.4407, 0.546], ["H", "2i", 0.3979, 0.5317, 0.1502], ["H", "2i", 0.4492, 0.2538, 0.6257], ["H", "2i", 0.4681, 0.2874, 0.4675], ["H", "2i", 0.5023, 0.3043, 0.0743], ["H", "2i", 0.4823, 0.174, 0.9798], ["H", "2i", 0.4881, 0.1028, 0.266], ["H", "2i", 0.5069, 0.9597, 0.1744], ["Nb", "2i", 0.0291, 0.4022, 0.2794], ["Si", "2i", 0.1411, 0.2465, 0.5648], ["C", "2i", 0.0076, 0.6866, 0.3036], ["C", "2i", 0.0491, 0.3127, 0.809], ["C", "2i", 0.1042, 0.6243, 0.1156], ["C", "2i", 0.1558, 0.0556, 0.0941], ["C", "2i", 0.1623, 0.0275, 0.5895], ["C", "2i", 0.1996, 0.62, 0.2963], ["C", "2i", 0.2595, 0.5834, 0.1812], ["C", "2i", 0.2815, 0.1489, 0.1427], ["C", "2i", 0.3791, 0.3141, 0.5486], ["C", "2i", 0.402, 0.2482, 0.0398], ["C", "2i", 0.4079, 0.0359, 0.2251], ["O", "2i", 0.0338, 0.3292, 0.4481], ["Cl", "2i", 0.2816, 0.6175, 0.7587]], "relaxed_in": "r²SCAN+rVV10", "starting_structure": "a measured one from the Crystallography Open Database"}, "values": {"mean_charges_e": {"N": -1.19, "H": 0.03, "Nb": 2.34, "Si": 3.05, "C": -0.25, "O": -1.44, "Cl": -0.66}, "charges_of_unlike_sites_e": {"H1": 0.04, "H2": 0.02, "H3": 0.03, "H4": 0.09, "H5": 0.08, "H6": 0.03, "H7": 0.0, "H8": 0.02, "H9": 0.09, "H10": 0.01, "H11": 0.01, "H12": 0.03, "H13": 0.11, "H14": 0.02, "H15": 0.04, "H16": 0.02, "H17": 0.0, "H18": 0.02, "H19": -0.01, "C1": -0.78, "C2": -0.18, "C3": -0.2, "C4": -0.02, "C5": -0.81, "C6": -0.19, "C7": -0.18, "C8": 0.46, "C9": -0.82, "C10": -0.02, "C11": -0.02}, "mean_basin_volumes_Å3": {"N": 16.6, "H": 7.0, "Nb": 12.0, "Si": 4.0, "C": 11.0, "O": 17.9, "Cl": 34.5}}, "ground_state": {"method": "r²SCAN+rVV10", "program": "our DFT code", "energy_above_hull_meV_per_atom": 133, "magnetic_order": "none"}, "notes_on_the_results": {"notes": ["The basins leave out 2% of the cell, where the density is under 0.001 electrons per bohr³.", "The remaining notes are on the crystal's structure and ground state.", "Its volume ends 7% smaller than in the measured structure from which it began. The calculation leaves out thermal and zero-point expansion."]}, "run_times": {"this_property": ["Our DFT code, r²SCAN+rVV10 single point with Bader charges (70 atoms, 60 k-points): 40 s on 16 vCPUs (AMD EPYC)."]}}